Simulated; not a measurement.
{"formula": "Ta6CN2", "space_group": "P-31m", "property": "optical response and colour of a metal", "method": {"name": "r²SCAN", "program": "dft", "known_error": "In our tests on 21 metals, its reflectance near 633 nm missed the measured one by 4 percentage points in the median, but by 19 to 28 in copper, TiN and AuAl₂, and in an earlier test by 38 in VN."}, "notes": ["The spectrum is that of independent particles, without local fields or spin–orbit coupling. The free electrons' damping isn't calculated, but taken as 0.1 eV. The transitions between bands are smeared by 0.1 eV, and their lifetimes, which would smooth peaks and dips, are left out.", "A reflectance is a flat surface's at normal incidence, and the colour is that of its mirror reflection in daylight. They and ε are means over polarisations. The film is free-standing and has that mean ε, and the sunlight is AM1.5G. The sphere is far smaller than the wavelength, and a value for a range is a mean over photon energy.", "The lowest plasmon is taken as the first energy at which ε₁ rises through zero with an ε₂ under 2, or under 5 if that zero is sharp. The strongest peak of energy loss can lie far higher. Over 8 eV ε₁ often grazes zero, so the plasmon can be many eV wide, and another zero could have counted. Its energy hasn't been tested against measurement."], "structure": {"cell": {"a": 5.318, "c": 4.937}, "sites": [["Ta", "6k", 0.3347, 0, 0.2477], ["C", "1a", 0, 0, 0], ["N", "2d", "1/3", "2/3", 0.5]], "relaxed_in": "r²SCAN", "starting_structure": "a calculated one, made by putting other elements into a structure from the Materials Project or the Crystallography Open Database and relaxing it with the learned potential PET-OMat"}, "values": {"unscreened_plasma_energy_of_free_electrons_eV": 3.99, "least_unscreened_plasma_energy_over_polarisations_eV": 3.57, "polarisation_of_plasmon_and_onset": "along c", "lowest_plasmon_eV": 22.89, "interband_onset_eV": null, "reflectance_percent": {"450 nm": 50, "550 nm": 53, "633 nm": 52, "650 nm": 52}, "permittivity_at_633_nm": {"ε1": 6.6, "ε2": 23}, "interband_ε2": {"0.5 eV": 22, "0.75 eV": 20, "1 eV": 26, "1.25 eV": 28, "1.5 eV": 28, "2 eV": 23, "3 eV": 18, "5 eV": 10}, "colour_CIELAB": {"L*": 77, "a*": -1, "b*": 2, "C*": 3}, "sunlight_absorbed_by_an_opaque_piece_percent": 46, "daylight_through_a_10_nm_film_percent": 20, "width_of_hyperbolic_range_eV": 0.0, "absorption_of_a_small_sphere_in_water_um2_per_um3": {"400 to 700 nm": 11, "700 to 1350 nm": 4.4}, "mean_interband_ε2_from_800_to_2500_nm": 25}, "ground_state": {"method": "r²SCAN", "program": "dft", "energy_above_hull_meV_per_atom": 21, "magnetic_order": "none"}, "notes_on_the_results": {"notes": ["The free electrons' plasma energy is 3.99 eV (3.6 across c and 4.7 along c). The plasmon is given for light polarised along c, where the crystal conducts best. That polarisation's ε₁ first rises through zero at 1.30 eV, but with an ε₂ of 20 that is too damped to count as a plasmon. The lowest zero that is sharp, or has little loss, is the plasmon at 22.89 eV.", "Up to 8 eV, the mean ε₂ of the transitions between bands has a local peak of 29 at 1.2 eV. For light polarised along c, the ε₂ of the transitions between bands is already over 1 at 0.3 eV, the lowest energy that is looked at, so no onset is given. A clear window, in which it stays under 1 just above the plasmon, is looked for only where the plasmon lies under 5 eV.", "At 633 nm, by axis, ε is 4.8 + 28i across c and 10 + 15i along c. Depending on the polarisation, it reflects 56% across c and 44% along c, a contrast of 13 points by the unrounded values.", "The absorption of a small sphere of it in water has no strong, clear peak between 0.5 and 5 eV, but rises to 49 μm² per μm³ by 5 eV. The sphere's plasmon needs ε₁ near −3.5 and a small ε₂.", "From 0.58 eV to 1.29 eV, ε₁ is negative for one polarisation and positive for another, and that is the widest of several such stretches. But to count as hyperbolic it has to be larger in size than ε₂ in both, and no such range is 0.05 eV wide. Within that stretch it comes nearest at 0.72 eV, where ε is 16 + 21i across c and −23 + 31i along c.", "The remaining notes are on the crystal's structure and ground state.", "The crystal lies 21 meV per atom above another structure of this formula, one from our own calculations in space group P312."]}, "run_times": {"this_property": ["r²SCAN single point with independent-particle optics (9 atoms, 576 k-points, 69 empty bands): 57 min on 4 vCPUs (AMD EPYC)."]}}